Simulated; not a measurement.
{"formula": "Ba2Zn3Al", "space_group": "Cm", "property": "relaxed structure and formation energy", "method": {"name": "r²SCAN", "program": "dft", "known_error": "On alloys and other crystals with few anions or none in our tests, it missed measured formation enthalpies by 0.05 eV per atom and volumes by 1.5% on average. Its competing phases and elements may have used any of our builds. Put on one zero, their energies agreed within 0.13 meV per atom in nine of ten, but about one magnetic run in fifty ended in another state."}, "notes": ["A learned potential took the relaxation's first steps, and DFT finished it. No distortion of lower symmetry was looked for, except any that an order of spins or orbitals brings, so the crystal may be unstable against one.", "The hull is built from a list of measured and predicted phases of these elements, in the same method. Most of those were relaxed by a learned potential and then loosely by DFT, which in a few left the potential's cell as it was.", "The states at the Fermi level are averaged over about 0.1 eV.", "A label such as Ba1 counts that element's sites, in the structure's order.", "The formation energy is relative to bcc Ba, hcp Zn and fcc Al.", "Our list of phases has no other structure of this formula, so none was compared."], "structure": {"cell": {"a": 11.352, "b": 4.596, "c": 8.103, "beta": 128.76}, "sites": [["Ba", "2a", 0, 0, 0], ["Ba", "2a", 0.1183, 0, 0.6669], ["Zn", "2a", 0.3423, 0, 0.5111], ["Zn", "2a", 0.4141, 0, 0.2525], ["Zn", "2a", 0.7723, 0, 0.1551], ["Al", "2a", 0.7077, 0, 0.4192]], "relaxed_in": "r²SCAN", "before_relaxation": {"source": "a calculated one from the Alexandria database", "space_group": "Cm", "cell": {"a": 11.361, "b": 4.73, "c": 8.219, "beta": 130.49}, "sites": [["Ba", "2a", 0, 0, 0], ["Ba", "2a", 0.1098, 0, 0.6514], ["Zn", "2a", 0.346, 0, 0.5273], ["Zn", "2a", 0.4078, 0, 0.2397], ["Zn", "2a", 0.7596, 0, 0.1297], ["Al", "2a", 0.7066, 0, 0.4134]]}}, "values": {"formation_energy_eV_per_atom": -0.224, "energy_above_hull_meV_per_atom": 30, "cohesive_energy_eV_per_atom": 2.24, "band_gap_eV": 0.0, "states_at_fermi_level_per_eV_per_atom": 0.69, "unenhanced_sommerfeld_coefficient_mJ_per_K2_per_mol_of_atoms": 1.63, "density_g_per_cm3": 5.01, "volume_Å3_per_atom": 27.47, "magnetic_order": "none", "dimensions_of_bonding": 3, "is_polar": true, "nearest_neighbours_Å": {"Zn–Al": 2.6, "Zn–Zn": 2.63, "Ba–Zn": 3.4}, "neighbours": {"Ba1": "9 Zn at 3.40 to 3.91 Å, 3 Al (2 at 3.51 and 1 at 3.69 Å) and 3 Ba (1 at 3.69 and 2 at 4.09 Å)", "Ba2": "9 Zn at 3.43 to 3.92 Å, 3 Al (2 at 3.59 and 1 at 3.75 Å) and 3 Ba (1 at 3.69 and 2 at 4.09 Å)", "Zn1": "2 Al at 2.60 Å, 1 Zn at 2.68 Å and 6 Ba (2 at 3.43, 2 at 3.48 and 2 at 3.91 Å) [2 more Zn at 3.37 Å]", "Zn2": "3 Zn (2 at 2.63 and 1 at 2.68 Å), 1 Al at 2.70 Å and 6 Ba at 3.49 to 3.77 Å", "Zn3": "2 Zn at 2.63 Å, 1 Al at 2.66 Å and 6 Ba at 3.40 to 3.92 Å [2 more Zn at 3.37 Å]", "Al": "4 Zn (2 at 2.60, 1 at 2.66 and 1 at 2.70 Å) and 6 Ba at 3.51 to 3.75 Å"}, "lowest_mixture_of_other_formulas": [{"formula": "Ba2Zn3", "space_group": "Immm", "share_of_atoms": 0.357, "formation_energy_eV_per_atom": -0.215, "structure_is_from": "Alexandria"}, {"formula": "BaZn5", "space_group": "Cmcm", "share_of_atoms": 0.343, "formation_energy_eV_per_atom": -0.26, "structure_is_from": "the Materials Project"}, {"formula": "Ba4Al5", "space_group": "P6_3/mmc", "share_of_atoms": 0.3, "formation_energy_eV_per_atom": -0.292, "structure_is_from": "the Materials Project"}], "energy_above_that_mixture_meV_per_atom": 30}, "notes_on_the_results": {"notes": ["The relaxed crystal is itself among the listed phases, one from Alexandria.", "No lower state came from starting with parallel or opposed spins."]}, "run_times": {"relaxation_and_ground_state": ["The learned potential PET-MAD, first guess at the structure, which DFT may not use (6 atoms): 18 s on 4 vCPUs (AMD EPYC).", "r²SCAN single point, 9 runs (6 atoms): from 10 s (240 k-points, light settings) to 34 s (240 k-points, spin-polarised, light settings) on 4 vCPUs (AMD EPYC), summing to 3.1 min.", "r²SCAN single point, 4 runs (12 atoms, 120 k-points, spin-polarised, light settings): 14 to 16 s each on 16 vCPUs (AMD EPYC), summing to 60 s.", "r²SCAN relaxation, 2 runs (6 atoms): 17 s (256 k-points, 10 steps) and 29 s (576 k-points, 7 steps) on 16 vCPUs (AMD EPYC).", "r²SCAN single point with band energies (6 atoms, 288 k-points, bands at 348 k-points): 13 s on 16 vCPUs (AMD EPYC).", "Together these used 45 vCPU-minutes."]}}